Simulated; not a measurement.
{"material": "amorphous Sc₀.₇Mg₀.₃O₁.₃₅ on monolayer WS₂", "family": "amorphous insulators on monolayer channels", "design": {"channel": "WS2", "host": "Sc", "guest": "Mg", "share": 0.3, "nitrogen": 0}, "what": "one cell of amorphous Sc₀.₇Mg₀.₃O₁.₃₅", "formula": "Mg14Sc34O65", "method": "Quenched from the melt with the learned potential PET-MAD, which also gave the vibrations, and relaxed with its cell in r²SCAN (our DFT code). The gap with vibrations is from one snapshot, so its difference from the gap at rest is noisy. A gap is at Γ. It passes over one filled level for every 20 anions, and up to as many empty ones that are spread over fewer than ten atoms. Our DFT code is version 0.2.0, and VASP is version 6.6.1, in our patched build r10. PET-MAD gives forces in two ways, as the gradient of its energy and by a quicker direct prediction, which needn't agree with it. This cell was quenched with the gradient, and the glasses in the method's own check against measurements with the direct forces. The optical permittivity is from r²SCAN in VASP.", "check_against_measurements": {"summary": "This method failed its check, against 20 barriers for holes by photoemission on MoS₂ and WS₂ of one or more layers. A change of insulator was 1.31 eV off (root mean square), where 0.5 was allowed and predicting no change gives 1.28. The values were 1.0 eV off, and the worst, one each of TiO₂ and ZnO, 2.5 eV. Three changes of channel on silica were 0.95 eV off, against 0.57. Six conduction edges by internal photoemission were from 0.4 eV too low to 1.4 eV too high. These figures are from before hydrogen was tethered to the anions in the melt. The channel's gap, which the barrier for electrons subtracts, is unchecked, as are the density, the permittivity and the bonds.", "properties": {}}, "caveats": ["By our own rule, a cell is partly crystallised if its cations' strongest Bragg peak is over half a perfect crystal's. Glassy ones have 0.15 to 0.4 of it, and some lie between.", "The hybrid's gaps of these glasses can miss those of real films by about 2 eV either way. Silica's is 9.9 eV against a measured 8.9 (Afanas'ev and Stesmans, 2000)."], "quench_ps": 14.4, "partly_crystallised": false, "density_g_cm3": 3.44, "optical_permittivity_zz": 3.764, "gap_ev": {"r2scan": 4.251, "hse06": 5.299, "dielectric_dependent_pbe0": 6.186, "dielectric_dependent_pbe0_with_vibrations": 5.916}, "cations": {"Mg": {"anions_around": 4.929, "median_bond_angstrom": 2.05}, "Sc": {"anions_around": 5.647, "median_bond_angstrom": 2.095}}, "largest_force_left_ev_angstrom": 0.05, "structure_from_learned_potential": {"lattice_angstrom": [[11.189, 0.0, 0.0], [0.0, 11.189, 0.0], [0.0, 0.0, 11.189]], "sites_fractional": [["O", 0.1582, 0.8647, 0.6528], ["O", 0.9336, 0.056, 0.3069], ["Sc", 0.0679, 0.7524, 0.7494], ["Sc", 0.2958, 0.9689, 0.7889], ["Mg", 0.2757, 0.8261, 0.5249], ["O", 0.409, 0.5839, 0.6592], ["O", 0.764, 0.5255, 0.9005], ["Sc", 0.4546, 0.4649, 0.7877], ["Sc", 0.725, 0.655, 0.7554], ["O", 0.0513, 0.2, 0.5398], ["Mg", 0.3827, 0.932, 0.0573], ["O", 0.7791, 0.615, 0.5881], ["O", 0.5266, 0.2982, 0.7961], ["Mg", 0.7816, 0.1216, 0.9152], ["Sc", 0.0861, 0.0195, 0.5854], ["Mg", 0.0627, 0.0812, 0.8428], ["Sc", 0.5459, 0.8979, 0.5872], ["O", 0.3215, 0.2242, 0.5293], ["Sc", 0.69, 0.4592, 0.5452], ["O", 0.9485, 0.5936, 0.3909], ["O", 0.4018, 0.6545, 0.2423], ["O", 0.5135, 0.0641, 0.5084], ["Sc", 0.6974, 0.3656, 0.8405], ["Sc", 0.4879, 0.1717, 0.9245], ["O", 0.7903, 0.1116, 0.5069], ["O", 0.5801, 0.7435, 0.1273], ["O", 0.9518, 0.06, 0.7054], ["Mg", 0.8862, 0.2151, 0.6372], ["O", 0.5282, 0.0214, 0.0152], ["O", 0.5897, 0.2983, 0.5394], ["O", 0.821, 0.6358, 0.1265], ["O", 0.8291, 0.2651, 0.8014], ["Sc", 0.8979, 0.8386, 0.9222], ["O", 0.1131, 0.0031, 0.1614], ["O", 0.0439, 0.3478, 0.3434], ["Sc", 0.6085, 0.8919, 0.903], ["Sc", 0.8044, 0.9525, 0.3993], ["O", 0.7176, 0.8743, 0.5393], ["O", 0.1057, 0.2564, 0.8283], ["O", 0.9437, 0.8493, 0.1015], ["O", 0.5718, 0.5389, 0.4285], ["O", 0.5125, 0.5971, 0.9038], ["Mg", 0.0456, 0.3935, 0.1754], ["Sc", 0.163, 0.6128, 0.9745], ["O", 0.6556, 0.9329, 0.2794], ["O", 0.3982, 0.9431, 0.2342], ["O", 0.4667, 0.8044, 0.4566], ["Sc", 0.7532, 0.8188, 0.1519], ["Sc", 0.0859, 0.9433, 0.3269], ["Sc", 0.2242, 0.6395, 0.2834], ["Sc", 0.2229, 0.3545, 0.9407], ["O", 0.2211, 0.9774, 0.4401], ["Sc", 0.2224, 0.5593, 0.6356], ["O", 0.4293, 0.822, 0.927], ["O", 0.9961, 0.6863, 0.9216], ["O", 0.2496, 0.7501, 0.0689], ["O", 0.6643, 0.24, 0.9944], ["Mg", 0.213, 0.1346, 0.1022], ["Mg", 0.9151, 0.2182, 0.3924], ["O", 0.2685, 0.6491, 0.4704], ["Mg", 0.9832, 0.2928, 0.9487], ["O", 0.4453, 0.0756, 0.7726], ["O", 0.5947, 0.7835, 0.7386], ["Sc", 0.4229, 0.7232, 0.7785], ["O", 0.7606, 0.9915, 0.0691], ["O", 0.5201, 0.172, 0.2732], ["O", 0.3423, 0.4109, 0.2991], ["O", 0.634, 0.4875, 0.7137], ["O", 0.2901, 0.3937, 0.7587], ["Sc", 0.4106, 0.6646, 0.0465], ["O", 0.2572, 0.0129, 0.9684], ["Sc", 0.4947, 0.5038, 0.2775], ["Sc", 0.9108, 0.5438, 0.9967], ["Sc", 0.3732, 0.0674, 0.3695], ["Sc", 0.9597, 0.6851, 0.2372], ["O", 0.2249, 0.6639, 0.7998], ["O", 0.3613, 0.2454, 0.0256], ["Mg", 0.6154, 0.061, 0.1614], ["Sc", 0.6415, 0.1844, 0.4186], ["O", 0.8878, 0.379, 0.0829], ["Mg", 0.137, 0.8842, 0.0352], ["O", 0.759, 0.2466, 0.2897], ["Mg", 0.3951, 0.2732, 0.1957], ["O", 0.8771, 0.7891, 0.7322], ["O", 0.7228, 0.995, 0.8097], ["O", 0.1137, 0.7726, 0.3012], ["Mg", 0.662, 0.6088, 0.0292], ["Sc", 0.9956, 0.4582, 0.4899], ["O", 0.7308, 0.7667, 0.9444], ["Sc", 0.8213, 0.9504, 0.6655], ["O", 0.1653, 0.4156, 0.5457], ["O", 0.1238, 0.2787, 0.0739], ["Sc", 0.2197, 0.3081, 0.398], ["O", 0.2001, 0.0888, 0.7105], ["O", 0.8505, 0.3624, 0.5297], ["Sc", 0.1822, 0.2665, 0.666], ["O", 0.2694, 0.1776, 0.2756], ["Sc", 0.9329, 0.0346, 0.1267], ["O", 0.9461, 0.1206, 0.9734], ["O", 0.601, 0.4643, 0.1409], ["O", 0.31, 0.5136, 0.0013], ["Sc", 0.5092, 0.8185, 0.2822], ["Sc", 0.4671, 0.1975, 0.631], ["Mg", 0.4454, 0.635, 0.4983], ["O", 0.0439, 0.6228, 0.6144], ["O", 0.0625, 0.9034, 0.8756], ["O", 0.0909, 0.5678, 0.1677], ["Sc", 0.9024, 0.7181, 0.5147], ["O", 0.0664, 0.4632, 0.9398], ["O", 0.384, 0.8574, 0.6682], ["O", 0.9609, 0.9038, 0.5006], ["O", 0.8423, 0.7948, 0.3194], ["Sc", 0.7259, 0.3343, 0.1412]]}, "structure_after_r2scan": {"lattice_angstrom": [[11.246, -0.231, -0.149], [-0.231, 11.452, -0.107], [-0.149, -0.107, 10.911]], "sites_fractional": [["O", 0.1573, 0.8751, 0.6625], ["O", 0.9396, 0.0453, 0.3054], ["Sc", 0.0675, 0.7558, 0.7523], ["Sc", 0.2947, 0.9776, 0.7811], ["Mg", 0.269, 0.8299, 0.528], ["O", 0.4043, 0.5909, 0.6583], ["O", 0.7611, 0.5216, 0.8981], ["Sc", 0.4559, 0.47, 0.7799], ["Sc", 0.7138, 0.6558, 0.7568], ["O", 0.0501, 0.1979, 0.5366], ["Mg", 0.3936, 0.942, 0.0591], ["O", 0.7724, 0.6178, 0.5868], ["O", 0.5216, 0.3034, 0.7916], ["Mg", 0.7847, 0.1284, 0.8937], ["Sc", 0.0806, 0.0231, 0.5857], ["Mg", 0.059, 0.0828, 0.8466], ["Sc", 0.5448, 0.9101, 0.6032], ["O", 0.3201, 0.2351, 0.5365], ["Sc", 0.688, 0.462, 0.5358], ["O", 0.9395, 0.5858, 0.3879], ["O", 0.4026, 0.6566, 0.253], ["O", 0.5118, 0.0674, 0.5076], ["Sc", 0.6975, 0.3649, 0.8267], ["Sc", 0.4913, 0.1758, 0.9228], ["O", 0.7958, 0.1158, 0.4914], ["O", 0.5854, 0.7241, 0.1427], ["O", 0.9461, 0.0644, 0.7066], ["Mg", 0.8856, 0.2138, 0.6285], ["O", 0.5357, 0.032, 0.0172], ["O", 0.5965, 0.2966, 0.5327], ["O", 0.8232, 0.6318, 0.1202], ["O", 0.8308, 0.2709, 0.7912], ["Sc", 0.8985, 0.8154, 0.9359], ["O", 0.1116, 0.0066, 0.1495], ["O", 0.0446, 0.342, 0.3382], ["Sc", 0.6197, 0.899, 0.9134], ["Sc", 0.8062, 0.9483, 0.4044], ["O", 0.7086, 0.8886, 0.5432], ["O", 0.1103, 0.2553, 0.8329], ["O", 0.9378, 0.8453, 0.1183], ["O", 0.5643, 0.5415, 0.4296], ["O", 0.5091, 0.5969, 0.9057], ["Mg", 0.0511, 0.3988, 0.1731], ["Sc", 0.1654, 0.6102, 0.9756], ["O", 0.662, 0.9316, 0.276], ["O", 0.3972, 0.9312, 0.2382], ["O", 0.4684, 0.8096, 0.4649], ["Sc", 0.7505, 0.8104, 0.1583], ["Sc", 0.0904, 0.9474, 0.3159], ["Sc", 0.2218, 0.6615, 0.2709], ["Sc", 0.2294, 0.3592, 0.9479], ["O", 0.2199, 0.9793, 0.4431], ["Sc", 0.218, 0.567, 0.6319], ["O", 0.4417, 0.8196, 0.9442], ["O", 0.0036, 0.6813, 0.9268], ["O", 0.2467, 0.7483, 0.0825], ["O", 0.6698, 0.2425, 0.9787], ["Mg", 0.214, 0.1394, 0.0974], ["Mg", 0.9204, 0.2071, 0.3821], ["O", 0.2617, 0.6575, 0.4691], ["Mg", 0.9861, 0.2946, 0.9464], ["O", 0.4466, 0.0807, 0.7662], ["O", 0.5914, 0.7841, 0.7408], ["Sc", 0.4217, 0.7278, 0.7833], ["O", 0.7589, 0.9738, 0.0555], ["O", 0.5178, 0.1592, 0.2725], ["O", 0.3535, 0.3997, 0.3011], ["O", 0.6284, 0.4883, 0.7058], ["O", 0.2876, 0.403, 0.7668], ["Sc", 0.4145, 0.6715, 0.0536], ["O", 0.2644, 0.0082, 0.9659], ["Sc", 0.4929, 0.5069, 0.2705], ["Sc", 0.9127, 0.5372, 0.9953], ["Sc", 0.376, 0.0615, 0.3653], ["Sc", 0.9555, 0.6846, 0.2399], ["O", 0.2251, 0.6736, 0.8044], ["O", 0.364, 0.245, 0.0243], ["Mg", 0.6377, 0.0681, 0.1647], ["Sc", 0.6435, 0.1764, 0.4164], ["O", 0.8918, 0.3796, 0.0817], ["Mg", 0.1468, 0.8839, 0.0321], ["O", 0.754, 0.2086, 0.2567], ["Mg", 0.4042, 0.2658, 0.2005], ["O", 0.8726, 0.78, 0.7422], ["O", 0.7082, 0.9997, 0.7955], ["O", 0.1067, 0.779, 0.3079], ["Mg", 0.661, 0.5988, 0.0309], ["Sc", 0.9949, 0.4522, 0.4792], ["O", 0.7245, 0.7607, 0.9469], ["Sc", 0.8261, 0.9369, 0.6748], ["O", 0.1631, 0.418, 0.5461], ["O", 0.1302, 0.2831, 0.0795], ["Sc", 0.2245, 0.3065, 0.395], ["O", 0.1966, 0.0955, 0.7121], ["O", 0.8478, 0.3629, 0.5197], ["Sc", 0.1831, 0.2718, 0.6679], ["O", 0.272, 0.1718, 0.2756], ["Sc", 0.9294, 0.0292, 0.1188], ["O", 0.9407, 0.1288, 0.9746], ["O", 0.6065, 0.4519, 0.1452], ["O", 0.3092, 0.5202, 0.0197], ["Sc", 0.5136, 0.8185, 0.292], ["Sc", 0.4696, 0.2031, 0.6275], ["Mg", 0.4393, 0.641, 0.4926], ["O", 0.0444, 0.63, 0.6149], ["O", 0.0454, 0.9082, 0.8859], ["O", 0.0862, 0.5725, 0.1699], ["Sc", 0.9001, 0.7107, 0.5121], ["O", 0.0682, 0.4613, 0.9404], ["O", 0.3813, 0.8596, 0.6754], ["O", 0.95, 0.8982, 0.5177], ["O", 0.8345, 0.7832, 0.331], ["Sc", 0.7302, 0.33, 0.1327]]}, "run_times": ["r²SCAN and HSE06 on the channel in our DFT code, 2 runs (3 to 12 atoms): 22 to 28 s each on 16 vCPUs (AMD EPYC, Intel Xeon).", "melt and quench of the film with PET-MAD, 16 runs (139 atoms): 885 to 2,662 s each on 4 vCPUs (AMD EPYC, Intel Xeon).", "relaxation of the sheet on the film with PET-MAD and D3, 16 runs (175 atoms): 467 to 805 s each on 4 vCPUs (AMD EPYC).", "r²SCAN+rVV10 relaxation of the stack in our DFT code, 16 runs (175 atoms): 71 to 154 s each on 16 vCPUs (AMD EPYC, Intel Xeon).", "melt, quench and vibrations of the glass with PET-MAD, on its energy's gradient, 6 runs (113 atoms): 3,272 to 5,153 s each on 4 vCPUs (AMD EPYC, Intel Xeon).", "r²SCAN relaxation of the glass in our DFT code, 6 runs (113 atoms): 91 to 219 s each on 16 vCPUs (AMD EPYC).", "levels of the glass in our DFT code, once with HSE06 and twice with dielectric-dependent PBE0, 6 runs (113 atoms): 243 to 772 s each on 16 vCPUs (AMD EPYC, Intel Xeon)."]}